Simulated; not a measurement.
{"material": "amorphous Al₇₈Ca₁₄Sr₈ oxynitride with 37% N", "family": "silicate glasses and oxynitrides", "design": {"base": "Al", "second": "Sr", "second_percent": 8, "third": "Ca", "third_percent": 14, "fourth": null, "fourth_percent": 0, "nitrogen": 37}, "nominal_atomic_percent": {"Al": 35.9, "Ca": 6.44, "N": 19.97, "O": 34.01, "Sr": 3.68}, "method": "The learned potential PET-MAD-S 1.6 cooled 6 melts of about 100 atoms (starting temperature 3200 to 4000 K) at 70 to 87 K/ps, with its pressure corrected to DFT's, to 45% of their starting temperature, and then to 300 K in a few ps. r²SCAN+rVV10 then relaxed each glass's atoms and volume at 0 K. Springs kept the hot anions from pairing. So fast a quench leaves more disorder than a real glass has, and the composition may really crystallise or unmix. VASP then calculated the cells in r²SCAN+rVV10 at one k-point, without spin. A cell counts as relaxed if no force is over 0.15 eV/Å. A learned potential proposes how the ions follow a strain or a field, and directions in which it slides are pinned. That can leave one cell's modulus a fifth too high. The moduli are Voigt's averages, an upper bound. Neighbours are counted within 1.32 times the cation's usual distance to its three nearest anions, and their means are over the cations. The mean bond length averages each kind of bond's median. The formation energy is from the elements' crystals and molecules, whose runs had their own cutoff and k-meshes, with no correction. The electrons' responses are plain r²SCAN's. The spectrum is of independent electrons on a finer mesh, with the empty bands raised by HSE06's shift. Tauc's line is fitted where α is 30,000 to 200,000 per cm, and no gap is given where it ends well below the cells' lowest transitions. The index is at 633 nm, from ε∞ in a finite field, with that spectrum's dispersion.", "check_against_measurements": {"summary": "Against measurements on dense films and bulk glasses of oxides and oxynitrides, this method's mean error, and its root-mean-square error in a change, were: density 1% low and 5% (45 cases); Young's modulus 18% low and 21% (29 cases); index 1% high and 3% (34 cases); dielectric constant κ 3% low and 37% (76 cases); Tauc gap 13% low and 23% (31 cases, and 1 with no value). Over amorphous materials of all sorts, they were 1% high and 2% for 50 bond lengths, and 1% high and 13% for 53 coordination numbers. No formation energy or thermal conductivity was compared.", "properties": {"density": {"bar": "met", "least_change_taken_as_resolved": "12%"}, "Young's modulus": {"bar": "missed, with an error in a change of 21% (23% among films), against a bar of 11% and 64% for predicting no change", "least_change_taken_as_resolved": "26%"}, "refractive index": {"bar": "missed, with an error in a change of 4.1% among films, against a bar of 3.5% and 19% for predicting no change", "least_change_taken_as_resolved": "7%"}, "dielectric constant κ": {"bar": "missed, with an error in a change of 37% (45% among films), against a bar of 15% and 90% for predicting no change", "least_change_taken_as_resolved": "45%"}, "Tauc gap": {"bar": "missed, with an error in a change of 23%, against a bar of 9% and 39% for predicting no change", "least_change_taken_as_resolved": "26%"}, "mean bond length": {"bar": "missed, with an error in a change of 2.7% among films, against a bar of 2% and 22% for predicting no change", "least_change_taken_as_resolved": "4%"}, "mean coordination number": {"bar": "missed, with an error in a change of 13% (15% among films), against a bar of 10% and 69% for predicting no change", "least_change_taken_as_resolved": "17%"}}}, "density_g_per_cm3": {"mean": 3.196, "standard_error": 0.017, "cells": 6}, "youngs_modulus_gpa": {"mean": 146.476, "standard_error": 3.741, "cells": 6}, "refractive_index": {"mean": 1.854, "standard_error": 0.005, "cells": 4}, "static_dielectric_constant": {"mean": 10.322, "standard_error": 0.35, "cells": 4}, "tauc_gap_ev": {"mean": 4.208, "standard_error": 0.142, "cells": 4}, "mean_coordination": {"mean": 4.632, "standard_error": 0.044, "cells": 6}, "mean_bond_length_angstrom": {"mean": 2.042, "standard_error": 0.006, "cells": 6}, "formation_energy_ev_per_atom": {"mean": -2.509, "standard_error": 0.005, "cells": 6}, "reuss_lower_bound_on_youngs_modulus_gpa": 140.883, "neighbours": {"Al": {"N": {"number": 1.88, "median_distance_angstrom": 1.867}, "O": {"number": 2.231, "median_distance_angstrom": 1.804}}, "Ca": {"N": {"number": 1.513, "median_distance_angstrom": 2.54}, "O": {"number": 4.667, "median_distance_angstrom": 2.391}}, "N": {"Al": {"number": 3.383, "median_distance_angstrom": 1.867}, "Ca": {"number": 0.492, "median_distance_angstrom": 2.54}, "Sr": {"number": 0.358, "median_distance_angstrom": 2.81}}, "O": {"Al": {"number": 2.351, "median_distance_angstrom": 1.804}, "Ca": {"number": 0.888, "median_distance_angstrom": 2.391}, "Sr": {"number": 0.541, "median_distance_angstrom": 2.588}}, "Sr": {"N": {"number": 1.955, "median_distance_angstrom": 2.81}, "O": {"number": 5.045, "median_distance_angstrom": 2.588}}}, "spectrum": {"note": "Near and below the gap it includes the defect states that so fast a quench leaves.", "photon_energy_ev": [3.2, 3.7, 4.2, 4.7, 5.2, 5.7, 6.2, 6.7, 7.2], "epsilon_2": [0.0, 0.003, 0.038, 0.157, 0.325, 0.579, 0.973, 1.472, 2.026]}, "notes_on_the_results": {"remarks": ["HSE06's highest filled and lowest empty levels at Γ, which may be a defect's, lie 3.89, 3.72, 3.61, 3.98 eV apart in the cells. It puts the six levels on each side of the gap 0.91 eV further apart, on average, than r²SCAN does.", "Tauc's line is fitted to the cells' mean r²SCAN spectrum of independent electrons, raised by that much, where α is 30,000 to 200,000 cm⁻¹. α first reaches 10,000 cm⁻¹ at 4.45 eV and 100,000 cm⁻¹ at 5.95 eV.", "The cells' own indices are 1.863, 1.861, 1.846, 1.846, and those cells' mean density is 3.212 g/cm³."]}, "run_times": ["melt and quench on the learned potential PET-MAD-S 1.6 (with VASP's single points, to correct its pressure), 6 runs (100 to 102 atoms): 6,044 to 10,255 s each on 4 vCPUs (AMD EPYC).", "r²SCAN+rVV10 relaxation in VASP, 6 runs (100 to 102 atoms): 239 to 1,529 s each on 16 vCPUs (AMD EPYC).", "r²SCAN response to a field in VASP, 4 runs (100 to 102 atoms): 1,301 to 1,741 s each on 16 vCPUs (AMD EPYC).", "r²SCAN+rVV10 force constants in VASP, 4 runs (100 to 102 atoms): 409 to 783 s each on 16 vCPUs (AMD EPYC, Intel Xeon).", "r²SCAN+rVV10 elastic constants in VASP, 6 runs (100 to 102 atoms): 560 to 1,495 s each on 16 vCPUs (AMD EPYC, Intel Xeon).", "HSE06 levels in VASP, 4 runs (100 to 102 atoms): 149 to 246 s each on 16 vCPUs (AMD EPYC, Intel Xeon).", "r²SCAN optical spectrum in VASP, 4 runs (100 to 102 atoms): 598 to 1,785 s each on 16 vCPUs (AMD EPYC, Intel Xeon)."]}